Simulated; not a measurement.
{"material": "AlN with compensating vacancies on 4.17% of the cation sites and compensating vacancies on 4.17% of the N sites, stress-free", "series": ["AlN with n anion vacancies and n cation vacancies, in a cell of 48 formula units, stress-free: the number n changes", "Wurtzites with 2 anion vacancies and 2 cation vacancies, in a cell of 48 formula units, stress-free: the host changes"], "method": "Plane-wave PAW DFT in our DFT code, with static nuclei, in a neutral periodic cell of 48 formula units, Al46N46. Structures were searched with the learned potential PET-MAD, which also proposed the steps, and relaxed on r²SCAN+rVV10's forces at the k-point (¼, ¼, ¼). Values in r²SCAN, PBEsol and LDA are each relaxed again in that functional, on its own lattice, and HSE06's are single points on the r²SCAN+rVV10 structures. Energies, gaps and charges are taken on four k-points that include Γ, after a search for lower electronic states, which also tries spin in the main method, and in the others if the gap is narrow. A gap is between the last filled and the first empty level there, a defect's included. The smooth cutoff is centred at 570 eV, or 510 eV in HSE06. The cell's size and c/a are free, and it keeps its hexagonal or cubic shape. Coordinations are Hoppe's effective ones, with their weighted bond lengths. PET-MAD tried each compensating vacancy or guest anion on each site in turn, separately in each stress-free phase. The layered structure is the wurtzite's own cell, relaxed with each column's mean buckling held at zero, so it needn't be a minimum. Two cells' levels are lined up by the mean electrostatic potential at their N atoms. There is no vibrational, surface or interface energy.", "known_errors": ["The checks against measurements give mean differences, for r²SCAN+rVV10 unless another method is named. Our marks were set beforehand. A value's is in brackets, and changes between compositions or stresses have to be within 50% of their size, with 80% going the right way.", "The lattice constant a, against AlScN and GaScN films: 0.8% off on 13 values (mark 1%); the changes are 31% off; 9 of 9 go the right way. This met our marks.", "The ratio c/a, against AlScN, AlBN, GaScN and ZnMgO films: 0.9% off on 20 values (mark 1.5%); the changes are 33% off; 12 of 12 go the right way. This met our marks.", "The HSE06 gap, against AlScN, AlBN, AlYN and ZnMgO films: 12% off on 13 values (mark 10%); the changes are 39% off; 7 of 8 go the right way. This missed our marks.", "The dopant's share past which rock salt is lower than wurtzite, against where it first appears in films: 33% off on 4 values (mark 25%). This missed our marks. It's 49% against 35 to 40% in AlScN, 37% against 58% in ZnMgO, and 19% against 30% in AlCrN.", "Other dopants weren't checked, nor the effects of vacancies or strain.", "VASP's r²SCAN+rVV10 differs by 1% on 7 energies (of 339 meV per formula unit on average).", "In undoped crystals, on 33 energies (of 350 meV per formula unit on average), the differences from the RPA are 3% for r²SCAN+rVV10, 5% for r²SCAN, 9% for PBEsol, 6% for LDA and 4% for HSE06.", "A doped cell's stress-free phases are searched twice, the second time harder. So a lower form may remain.", "Another quasi-random arrangement of the dopants changed 36 energies between phases by 5% on average, and 27 meV per formula unit at most."], "energy_over_the_wurtzite_phase_meV_per_formula_unit": {"layered hexagonal (held flat)": {"r²SCAN+rVV10": 135.7, "r²SCAN": 146.5, "PBEsol": 111.7, "LDA": 107.0, "HSE06": 138.6, "methods_agree_on_the_sign": "yes"}, "rock salt": {"r²SCAN+rVV10": 237.4, "r²SCAN": 277.1, "PBEsol": 157.2, "LDA": 142.5, "HSE06": 236.5, "methods_agree_on_the_sign": "yes"}, "zinc blende": {"r²SCAN+rVV10": 83.3, "r²SCAN": 84.7, "PBEsol": 79.0, "LDA": 80.4, "HSE06": 90.8, "methods_agree_on_the_sign": "yes"}}, "lowest_of_these": {"r²SCAN+rVV10": "wurtzite", "r²SCAN": "wurtzite", "PBEsol": "wurtzite", "LDA": "wurtzite", "HSE06": "wurtzite"}, "changes": {"from": "AlN, stress-free", "the layered hexagonal (held flat) phase's energy over the wurtzite phase's, in meV per formula unit": {"r²SCAN+rVV10": -81.7, "r²SCAN": -80.9, "PBEsol": -73.0, "LDA": -74.2, "HSE06": -77.3, "methods_agree_on_the_sign": "yes"}, "the rock salt phase's energy over the wurtzite phase's, in meV per formula unit": {"r²SCAN+rVV10": -63.5, "r²SCAN": -65.1, "PBEsol": -51.5, "LDA": -51.5, "HSE06": -53.9, "methods_agree_on_the_sign": "yes"}, "the zinc blende phase's energy over the wurtzite phase's, in meV per formula unit": {"r²SCAN+rVV10": 35.4, "r²SCAN": 36.4, "PBEsol": 34.5, "LDA": 35.3, "HSE06": 38.5, "methods_agree_on_the_sign": "yes"}, "the wurtzite phase's gap, in eV": {"r²SCAN+rVV10": -2.99, "r²SCAN": -2.88, "PBEsol": -2.46, "LDA": -2.78, "HSE06": -2.89, "methods_agree_on_the_sign": "yes"}, "the wurtzite phase's last filled and first empty levels, in eV": {"HSE06": [0.99, -1.9]}}, "phases": {"wurtzite": {"search": "PET-MAD relaxed 235 starts, of which 212 kept this phase, and r²SCAN+rVV10 refined 5.", "r²SCAN+rVV10": {"a_A": 3.123, "c_A": 4.979, "c_over_a": 1.594, "mean_u": 0.3966, "least_and_most_buckling_of_a_column_A": [0.01, 0.64], "volume_per_cation_site_A3": 21.03, "by_element": {"Al": {"coordination": 3.9, "bond_A": 1.883, "bader_charge_e": 2.5}, "N": {"coordination": 3.9, "bond_A": 1.883, "bader_charge_e": -2.5}}}, "r²SCAN": {"a_A": 3.127, "c_A": 4.988}, "PBEsol": {"a_A": 3.134, "c_A": 4.99}, "LDA": {"a_A": 3.109, "c_A": 4.95}, "gap_eV": {"r²SCAN+rVV10": 1.9, "r²SCAN": 2.02, "PBEsol": 1.65, "LDA": 1.64, "HSE06": 2.74}, "lowest_sites_found": [{"what": "cation vacancy", "bonded_sites": ["N", "N", "N", "vacancy"], "nearest_vacancy_A": 1.9}, {"what": "cation vacancy", "bonded_sites": ["N", "N", "vacancy", "vacancy"], "nearest_vacancy_A": 1.9}, {"what": "anion vacancy", "bonded_sites": ["Al", "Al", "Al", "vacancy"], "nearest_vacancy_A": 1.9}, {"what": "anion vacancy", "bonded_sites": ["Al", "Al", "vacancy", "vacancy"], "nearest_vacancy_A": 1.9}]}, "layered hexagonal (held flat)": {"r²SCAN+rVV10": {"a_A": 3.298, "c_A": 4.139, "c_over_a": 1.255, "mean_u": 0.5, "least_and_most_buckling_of_a_column_A": [0.0, 0.0], "volume_per_cation_site_A3": 19.49, "by_element": {"Al": {"coordination": 4.5, "bond_A": 1.931, "bader_charge_e": 2.52}, "N": {"coordination": 4.5, "bond_A": 1.932, "bader_charge_e": -2.52}}}, "r²SCAN": {"a_A": 3.301, "c_A": 4.146}, "PBEsol": {"a_A": 3.309, "c_A": 4.149}, "LDA": {"a_A": 3.284, "c_A": 4.108}, "gap_eV": {"r²SCAN+rVV10": 2.02, "r²SCAN": 2.1, "PBEsol": 1.63, "LDA": 1.68, "HSE06": 2.77}, "last_filled_and_first_empty_levels'_shifts_from_the_wurtzite_phase_eV": {"HSE06": [0.09, 0.12]}}, "rock salt": {"search": "PET-MAD relaxed 203 starts, of which 203 kept this phase, and r²SCAN+rVV10 refined 2.", "r²SCAN+rVV10": {"a_A": 4.047, "volume_per_cation_site_A3": 16.57, "by_element": {"Al": {"coordination": 5.6, "bond_A": 2.003, "bader_charge_e": 2.54}, "N": {"coordination": 5.6, "bond_A": 2.004, "bader_charge_e": -2.54}}}, "r²SCAN": {"a_A": 4.052}, "PBEsol": {"a_A": 4.057}, "LDA": {"a_A": 4.023}, "gap_eV": {"r²SCAN+rVV10": 1.72, "r²SCAN": 1.8, "PBEsol": 1.26, "LDA": 1.3, "HSE06": 2.4}, "last_filled_and_first_empty_levels'_shifts_from_the_wurtzite_phase_eV": {"HSE06": [-0.16, -0.5]}, "lowest_sites_found": [{"what": "cation vacancy", "bonded_sites": ["N", "N", "N", "N", "N", "vacancy"], "nearest_vacancy_A": 2.0}, {"what": "cation vacancy", "bonded_sites": ["N", "N", "N", "N", "N", "vacancy"], "nearest_vacancy_A": 2.0}, {"what": "anion vacancy", "bonded_sites": ["Al", "Al", "Al", "Al", "Al", "vacancy"], "nearest_vacancy_A": 2.0}, {"what": "anion vacancy", "bonded_sites": ["Al", "Al", "Al", "Al", "Al", "vacancy"], "nearest_vacancy_A": 2.0}]}, "zinc blende": {"search": "PET-MAD relaxed 203 starts, of which 203 kept this phase, and r²SCAN+rVV10 refined 3.", "r²SCAN+rVV10": {"a_A": 4.382, "volume_per_cation_site_A3": 21.03, "by_element": {"Al": {"coordination": 3.8, "bond_A": 1.881, "bader_charge_e": 2.48}, "N": {"coordination": 3.9, "bond_A": 1.881, "bader_charge_e": -2.48}}}, "r²SCAN": {"a_A": 4.388}, "PBEsol": {"a_A": 4.393}, "LDA": {"a_A": 4.359}, "gap_eV": {"r²SCAN+rVV10": 0.86, "r²SCAN": 0.94, "PBEsol": 0.55, "LDA": 0.55, "HSE06": 1.57}, "last_filled_and_first_empty_levels'_shifts_from_the_wurtzite_phase_eV": {"HSE06": [0.52, -0.65]}, "lowest_sites_found": [{"what": "cation vacancy", "bonded_sites": ["N", "N", "vacancy", "vacancy"], "nearest_vacancy_A": 1.9}, {"what": "cation vacancy", "bonded_sites": ["N", "N", "N", "vacancy"], "nearest_vacancy_A": 1.9}, {"what": "anion vacancy", "bonded_sites": ["Al", "Al", "Al", "vacancy"], "nearest_vacancy_A": 1.9}, {"what": "anion vacancy", "bonded_sites": ["Al", "Al", "vacancy", "vacancy"], "nearest_vacancy_A": 1.9}]}}, "r²SCAN+rVV10_structure_of_the_wurtzite_phase": {"cell_A": [[9.37, 0.0, 0.0], [0.0, 10.819, 0.0], [0.0, 0.0, 9.959]], "fractional_positions": {"Al": "0.9990 0.0004 0.0039; 0.1670 0.2511 0.0063; 0.0013 0.1733 0.2511; 0.9952 0.0020 0.5044; 0.1671 0.2477 0.5014; 0.9980 0.1662 0.7552; 0.1588 0.4092 0.7287; 0.0039 0.4986 0.0053; 0.1694 0.7500 0.9296; 0.9688 0.6495 0.2648; 0.1683 0.9550 0.2651; 0.0021 0.4969 0.5025; 0.1645 0.7507 0.5102; 0.9889 0.6635 0.7514; 0.1651 0.9279 0.7504; 0.3353 0.0009 0.0038; 0.5000 0.2497 0.0022; 0.3330 0.1713 0.2522; 0.5259 0.4035 0.2650; 0.3384 0.9997 0.5044; 0.4993 0.2467 0.5044; 0.3339 0.1657 0.7548; 0.5114 0.4103 0.7516; 0.3300 0.4996 0.9228; 0.4974 0.7483 0.0071; 0.5008 0.9105 0.2522; 0.3325 0.4979 0.5128; 0.5025 0.7511 0.5022; 0.3412 0.6711 0.7170; 0.5031 0.9176 0.7558; 0.6659 0.9989 0.0044; 0.8334 0.2498 0.0025; 0.6693 0.1634 0.2533; 0.8402 0.4149 0.2505; 0.6659 0.0006 0.5037; 0.8341 0.2507 0.5028; 0.6688 0.1655 0.7542; 0.8328 0.4162 0.7555; 0.6674 0.5000 0.0039; 0.8336 0.7490 0.0050; 0.6571 0.6677 0.2515; 0.8307 0.9164 0.2546; 0.6702 0.5020 0.5038; 0.8297 0.7521 0.5046; 0.6671 0.6672 0.7563; 0.8317 0.9165 0.7547", "N": "0.9965 0.9975 0.1950; 0.1683 0.2319 0.1890; 0.9987 0.1657 0.4426; 0.1693 0.4148 0.4897; 0.9961 0.0008 0.6934; 0.1658 0.2385 0.6943; 0.9979 0.1654 0.9443; 0.1616 0.4133 0.9322; 0.9893 0.5054 0.1883; 0.0002 0.6689 0.4464; 0.1662 0.9166 0.4457; 0.9917 0.5021 0.6935; 0.1583 0.7556 0.7114; 0.9989 0.6666 0.9421; 0.1671 0.9205 0.9431; 0.3384 0.9995 0.1946; 0.5021 0.2501 0.1942; 0.3350 0.1644 0.4435; 0.4993 0.4170 0.4468; 0.3357 0.9993 0.6935; 0.5020 0.2470 0.6934; 0.3357 0.1666 0.9437; 0.5028 0.4151 0.9436; 0.5057 0.7530 0.1907; 0.3319 0.6664 0.5031; 0.5014 0.9168 0.4438; 0.3398 0.4940 0.7166; 0.5121 0.7562 0.6942; 0.3380 0.6689 0.9291; 0.4998 0.9172 0.9447; 0.6669 0.0004 0.1949; 0.8314 0.2493 0.1935; 0.6668 0.1674 0.4439; 0.8332 0.4167 0.4421; 0.6680 0.0013 0.6944; 0.8331 0.2507 0.6938; 0.6666 0.1659 0.9448; 0.8324 0.4158 0.9447; 0.6649 0.4992 0.1950; 0.8329 0.7518 0.1959; 0.6679 0.6661 0.4427; 0.8319 0.9171 0.4450; 0.6683 0.5006 0.6932; 0.8308 0.7513 0.6935; 0.6681 0.6653 0.9456; 0.8334 0.9156 0.9453"}}, "run_times": ["one phase's search with PET-MAD, and its r²SCAN+rVV10 relaxations in our DFT code, 6 runs (92 atoms): 380 to 1,909 s each on 8 vCPUs (AMD EPYC, Intel Xeon).", "one route's r²SCAN+rVV10 relaxations and elastic bands in our DFT code, with starts and steps from PET-MAD (92 atoms): 758 s on 8 vCPUs (Intel Xeon).", "r²SCAN+rVV10 single points in our DFT code, with a search for lower electronic states and Bader charges (92 atoms): 916 s on 8 vCPUs (Intel Xeon).", "the phases, bands and saddle relaxed again in r²SCAN, in our DFT code, with steps from PET-MAD (92 atoms): 504 s on 8 vCPUs (Intel Xeon).", "r²SCAN single points in our DFT code, with a search for lower electronic states (92 atoms): 132 s on 8 vCPUs (Intel Xeon).", "the phases, bands and saddle relaxed again in PBEsol, in our DFT code, with steps from PET-MAD (92 atoms): 496 s on 8 vCPUs (Intel Xeon).", "PBEsol single points in our DFT code, with a search for lower electronic states (92 atoms): 283 s on 8 vCPUs (Intel Xeon).", "the phases, bands and saddle relaxed again in LDA, in our DFT code, with steps from PET-MAD (92 atoms): 328 s on 8 vCPUs (AMD EPYC).", "LDA single points in our DFT code, with a search for lower electronic states (92 atoms): 256 s on 8 vCPUs (Intel Xeon).", "HSE06 single points in our DFT code, with a search for lower electronic states (92 atoms): 1,064 s on 16 vCPUs (AMD EPYC)."]}